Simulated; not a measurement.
{"formula": "Cu5AlSi", "space_group": "Cmcm", "property": "plasma frequency and Fermi velocity", "method": {"name": "r²SCAN", "program": "The DFT code and BoltzTraP2 26.3.1", "known_error": "In our tests on 28 metals, its plasma frequencies missed the measured ones by 13% in the median and were mostly too high, most of all in the magnets Fe and FeSn, at 1.7 and 2.6 times the measured."}, "notes": ["BoltzTraP2 interpolated the bands from 532 irreducible k-points. The sums over the Fermi surface are at 300 K, without spin–orbit coupling. The plasma frequency is Drude's, unscreened. All electrons are taken to have one mean free path λ, which isn't calculated. Correlations that make electrons heavier are left out."], "structure": {"cell": {"a": 6.674, "b": 5.384, "c": 9.684}, "sites": [["Cu", "4c", 0, 0.0772, 0.25], ["Cu", "16h", 0.2061, 0.3551, 0.11], ["Al", "4c", 0, 0.6406, 0.25], ["Si", "4a", 0, 0, 0]], "relaxed_in": "r²SCAN", "starting_structure": "a calculated one from the Alexandria database"}, "values": {"plasma_frequency_eV": 5.5, "rms_fermi_velocity_1e5_m_per_s": 7.8, "resistivity_times_mean_free_path_1e-16_ohm_m2": 13.6, "lowest_plasma_frequency_eV": 4.87, "highest_plasma_frequency_eV": 5.8, "resistivity_times_mean_free_path_along_best_axis_1e-16_ohm_m2": 12.4, "resistivity_times_mean_free_path_along_worst_axis_1e-16_ohm_m2": 16.0}, "ground_state": {"method": "r²SCAN", "program": "dft", "energy_above_hull_meV_per_atom": 95, "magnetic_order": "none"}, "notes_on_the_results": {"notes": ["The plasma frequency is 5.80 eV along b, 5.78 along a and 4.87 along c, with a root mean square of 5.50. On their own k-mesh, these sums have 0.24 states per eV and atom at the Fermi level.", "The resistivity times λ is 12.4 × 10⁻¹⁶ Ω m² along a, 12.9 along b and 16.0 along c, with a harmonic mean of 13.6."]}, "run_times": {"this_property": ["r²SCAN single point with band energies, 5 runs (14 atoms, 288 k-points): from 19 s (bands at 100 k-points) to 75 s (bands at 532 k-points) on 16 vCPUs (Intel Xeon), summing to 2.9 min.", "BoltzTraP2, band interpolation and Boltzmann transport, 3 runs (14 atoms, 6 bands): from 8 s (100 irreducible k-points) to 15 s (532 irreducible k-points) on 4 vCPUs (AMD EPYC), summing to 33 s.", "Together these used 48 vCPU-minutes."]}}